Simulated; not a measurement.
{"series": "TaBr* + H* → Ta* + HBr*, on the clean faces of conductors", "what_changes": "the face", "about": "These values are gathered from the members' own records, and the series may have further members that aren't given here. A pair of members is compared in the methods that have both. The methods disagree on it if two put it in opposite orders, each by more than any stated margin, and it's otherwise too close to tell if one is within that margin. Signs are counted likewise. A percentage is null where the mean size is within the margin. Agreement between methods doesn't show that they're right.", "quantities": [{"quantity": "the reaction's energy, in eV", "methods_and_checks": ["Plane-wave PAW DFT. rev-vdW-DF2 made the structures and vibrations, from starts that learned potentials proposed, and r²SCAN+rVV10, optB88-vdW and RPBE are single points on those structures. optB88-vdW is close kin to rev-vdW-DF2, so their agreement shows little, and RPBE has no dispersion, so it binds large fragments too weakly. A star marks what is adsorbed. Each fragment is alone in its cell on a clean face, where a film that grows is crowded and rough. Energies are electronic, with no zero-point energy unless they say so. Against 9 binding energies of H, O and small molecules on Ru, Rh and Ir, derived from measurements, the mean absolute error was 0.33 eV (29% of the mean size) in rev-vdW-DF2, 0.49 (43%) in r²SCAN+rVV10, 0.33 (29%) in optB88-vdW and 0.29 (25%) in RPBE. In rev-vdW-DF2, all of them were too strong. RPBE's error is mostly that of NH₃ and two alkanes, which it binds too weakly or not at all. In rev-vdW-DF2, 7 differences between them of over 0.2 eV (0.61 on average) were 25% off, and 100% had the right sign. So rev-vdW-DF2 missed our pass mark (0.2 eV and 25%, with differences under 50% off and 85% right in sign). Trends between faces are barely tested. No measured case had a halogen, a precursor or a large ligand, or was on Mo or a compound. In all 26 whole reactions that were checked against tabulated enthalpies (of metal halides, carbonyls and RuO₄), all four methods put the way from the gaseous precursor to the film too far uphill, by a mean 1.6 to 1.9 eV a molecule (47% to 57% of the mean size). Their spread doesn't show this error, and how it's shared among the steps is unknown."], "members": [{"member": "Al₃Ta(110)", "rev-vdW-DF2": 2.07, "r²SCAN+rVV10": 2.4, "optB88-vdW": 2.13, "RPBE": 2.1}, {"member": "TaSi₂(10-12)", "rev-vdW-DF2": 2.74, "r²SCAN+rVV10": 3.02, "optB88-vdW": 2.73, "RPBE": 2.66}, {"member": "ε-TaN(10-11)", "rev-vdW-DF2": 3.13, "r²SCAN+rVV10": 3.39, "optB88-vdW": 3.17, "RPBE": 3.34}], "agreement": {"margin": 0.05, "all methods but RPBE": {"on_each_member's_sign": {"agree": 3, "disagree": 0}, "on_each_pair's_order": {"agree": 3, "disagree": 0}}, "all methods": {"on_each_member's_sign": {"agree": 3, "disagree": 0}, "on_each_pair's_order": {"agree": 3, "disagree": 0}}, "r²SCAN+rVV10 against rev-vdW-DF2": {"on_each_member's_sign": {"agree": 3, "disagree": 0}, "on_each_pair's_order": {"agree": 3, "disagree": 0}, "mean_difference": 0.29, "mean_absolute_difference_as_percent_of_the_mean_size": 11.0, "mean_absolute_difference_in_changes_between_members_as_percent_of_their_mean_size": 6.6}, "optB88-vdW against rev-vdW-DF2": {"on_each_member's_sign": {"agree": 3, "disagree": 0}, "on_each_pair's_order": {"agree": 3, "disagree": 0}, "mean_difference": 0.03, "mean_absolute_difference_as_percent_of_the_mean_size": 1.4, "mean_absolute_difference_in_changes_between_members_as_percent_of_their_mean_size": 6.6}, "RPBE against rev-vdW-DF2": {"on_each_member's_sign": {"agree": 3, "disagree": 0}, "on_each_pair's_order": {"agree": 3, "disagree": 0}, "mean_difference": 0.0533, "mean_absolute_difference_as_percent_of_the_mean_size": 4.0, "mean_absolute_difference_in_changes_between_members_as_percent_of_their_mean_size": 27.4}}}, {"quantity": "the barrier, as the rise from the reactants to the highest of them, the top and the products, in eV", "methods_and_checks": ["Plane-wave PAW DFT. rev-vdW-DF2 made the structures and vibrations, from starts that learned potentials proposed, and r²SCAN+rVV10, optB88-vdW and RPBE are single points on those structures. optB88-vdW is close kin to rev-vdW-DF2, so their agreement shows little, and RPBE has no dispersion, so it binds large fragments too weakly. A star marks what is adsorbed. Each fragment is alone in its cell on a clean face, where a film that grows is crowded and rough. Energies are electronic, with no zero-point energy unless they say so. Against 15 barriers of small molecules on Ru, Rh, Ir and NiAl, derived from measurements (three are those of functionals that match molecular beams, one of them RPBE), the mean absolute error was 0.41 eV (46% of the mean size) in rev-vdW-DF2, 0.50 (55%) in r²SCAN+rVV10, 0.35 (39%) in optB88-vdW and 0.16 (18%) in RPBE. On average rev-vdW-DF2 put the 7 from the gas 0.56 eV (77%) too low, the 5 splittings on the surface 0.29 eV (31%) too low and the 3 recombinations 0.28 eV (22%) too high. In rev-vdW-DF2, 29 differences between them of over 0.2 eV (0.87 on average) were 58% off, and 86% had the right sign. So rev-vdW-DF2 missed our pass mark (0.2 eV and 25%, with differences under 50% off and 85% right in sign). RPBE met it. Trends between faces are barely tested. No measured case had a halogen, a precursor or a large ligand, or was on Mo or a silicide. In all 26 whole reactions that were checked against tabulated enthalpies (of metal halides, carbonyls and RuO₄), all four methods put the way from the gaseous precursor to the film too far uphill, by a mean 1.6 to 1.9 eV a molecule (47% to 57% of the mean size). Their spread doesn't show this error, and how it's shared among the steps is unknown."], "members": [{"member": "Al₃Ta(110)", "note": "The minimum just before the top, with the reactants side by side, lies 0.62 eV below them apart, so the barrier from there is that much higher.", "rev-vdW-DF2": 2.07, "r²SCAN+rVV10": 2.4, "optB88-vdW": 2.13, "RPBE": 2.1}, {"member": "TaSi₂(10-12)", "note": "The saddle's mode hardly changes the reacting Ta–Br or Br–H distance, so it's mainly another motion, such as a turn, a slide or an approach to the slab.", "rev-vdW-DF2": 2.78, "r²SCAN+rVV10": 3.05, "optB88-vdW": 2.78, "RPBE": 2.66}, {"member": "ε-TaN(10-11)", "note": "On the lowest proposed path DFT found no saddle, and its products relaxed straight back to the reactants. The path may rise further, so the barrier is a lower bound for it. ", "r²SCAN+rVV10": 4.45, "optB88-vdW": 4.05, "RPBE": 3.95}]}]}